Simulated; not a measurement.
{"formula": "RbPb2BiCl8", "space_group": "P2/m", "property": "Bader charges", "method": {"name": "r²SCAN+rVV10, with Bader's analysis of the density", "program": "our DFT code", "known_error": "In our tests on over 100 crystals, our DFT code's and VASP's mean charges of an element differed by 0.01 e in the median, and by about 0.3 e at most, in perchlorates, where our DFT code's match a calculation with all the electrons."}, "notes": ["A Bader charge is not an oxidation state: in a salt it's usually smaller, and in an alloy it also counts how the atoms share the space.", "Our own script averages the atoms' charges, and gives any maximum of the density on a bond between two like atoms of a non-metal or metalloid to those atoms.", "The values leave out spin–orbit coupling.", "The remaining notes are on the crystal's structure and ground state.", "Without spin–orbit coupling, the gap in r²SCAN+rVV10 of a compound of Pb, Bi or Po can be far wider than the real one, as it is in PbTe and Bi₂Te₃.", "With spin–orbit coupling a gap in r²SCAN+rVV10 is usually too narrow, so it needn't be nearer the real one than the gap without."], "structure": {"cell": {"a": 6.619, "b": 8.913, "c": 6.577, "beta": 90.41}, "sites": [["Rb", "1a", 0, 0, 0], ["Pb", "2l", 0.5, 0.2485, 0.5], ["Bi", "1b", 0, 0.5, 0], ["Cl", "2m", 0.2596, 0, 0.6021], ["Cl", "2n", 0.231, 0.5, 0.6549], ["Cl", "4o", 0.2548, 0.2844, 0.1387]], "relaxed_in": "r²SCAN+rVV10", "starting_structure": "a calculated one from the Alexandria database"}, "values": {"mean_charges_e": {"Rb": 0.86, "Pb": 1.36, "Bi": 1.78, "Cl": -0.67}, "mean_basin_volumes_Å3": {"Rb": 27.2, "Pb": 25.2, "Bi": 20.4, "Cl": 34.6}}, "ground_state": {"method": "r²SCAN+rVV10", "program": "our DFT code", "energy_above_hull_meV_per_atom": 77, "magnetic_order": "none"}, "notes_on_the_results": {"notes": ["The basins leave out 3% of the cell, where the density is under 0.001 electrons per bohr³."]}, "run_times": {"this_property": ["Our DFT code, r²SCAN+rVV10 single point with Bader charges (12 atoms, 96 k-points): 5 s on 16 vCPUs (AMD EPYC)."]}}